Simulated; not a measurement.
{"formula": "Pt3Cd2Ga", "space_group": "R-3m", "property": "optical response and colour of a metal", "method": {"name": "r²SCAN", "program": "dft", "known_error": "In our tests on 21 metals, its reflectance near 633 nm missed the measured one by 4 percentage points in the median, but by 19 to 28 in copper, TiN and AuAl₂, and in an earlier test by 38 in VN."}, "notes": ["The spectrum is that of independent particles, without local fields or spin–orbit coupling. The free electrons' damping isn't calculated, but taken as 0.1 eV. The transitions between bands are smeared by 0.1 eV, and their lifetimes, which would smooth peaks and dips, are left out.", "A reflectance is a flat surface's at normal incidence, and the colour is that of its mirror reflection in daylight. They and ε are means over polarisations. The film is free-standing and has that mean ε, and the sunlight is AM1.5G. The sphere is far smaller than the wavelength, and a value for a range is a mean over photon energy.", "The lowest plasmon is taken as the first energy at which ε₁ rises through zero with an ε₂ under 2, or under 5 if that zero is sharp. The strongest peak of energy loss can lie far higher. Over 8 eV ε₁ often grazes zero, so the plasmon can be many eV wide, and another zero could have counted. Its energy hasn't been tested against measurement."], "structure": {"cell": {"a": 5.517, "c": 11.689}, "sites": [["Pt", "9d", 0.5, 0, 0.5], ["Cd", "6c", 0, 0, 0.3773], ["Ga", "3a", 0, 0, 0]], "relaxed_in": "r²SCAN", "starting_structure": "a calculated one from the Alexandria database"}, "values": {"unscreened_plasma_energy_of_free_electrons_eV": 4.4, "least_unscreened_plasma_energy_over_polarisations_eV": 3.52, "polarisation_of_plasmon_and_onset": "along c", "lowest_plasmon_eV": 13.26, "interband_onset_eV": null, "reflectance_percent": {"450 nm": 52, "550 nm": 59, "633 nm": 59, "650 nm": 59}, "permittivity_at_633_nm": {"ε1": -2.3, "ε2": 21}, "interband_ε2": {"0.5 eV": 30, "0.75 eV": 19, "1 eV": 31, "1.25 eV": 46, "1.5 eV": 30, "2 eV": 21, "3 eV": 11, "5 eV": 6.8}, "plasmonic_quality_−ε1/ε2_at_633_nm": 0.11, "colour_CIELAB": {"L*": 81, "a*": -2, "b*": 6, "C*": 6}, "sunlight_absorbed_by_an_opaque_piece_percent": 41, "daylight_through_a_10_nm_film_percent": 22, "width_of_hyperbolic_range_eV": 0.0, "absorption_of_a_small_sphere_in_water_um2_per_um3": {"400 to 700 nm": 17, "700 to 1350 nm": 3.7}, "mean_interband_ε2_from_800_to_2500_nm": 31}, "ground_state": {"method": "r²SCAN", "program": "dft", "energy_above_hull_meV_per_atom": 0, "magnetic_order": "none"}, "notes_on_the_results": {"notes": ["The free electrons' plasma energy is 4.40 eV (3.5 across c and 5.8 along c). The plasmon is given for light polarised along c, where the crystal conducts best. That polarisation's ε₁ first rises through zero at 0.91 eV, but with an ε₂ of 37 that is too damped to count as a plasmon. The lowest zero that is sharp, or has little loss, is the plasmon at 13.26 eV.", "Up to 8 eV, the mean ε₂ of the transitions between bands has a local peak of 47 at 1.3 eV. For light polarised along c, the ε₂ of the transitions between bands is already over 1 at 0.3 eV, the lowest energy that is looked at, so no onset is given. A clear window, in which it stays under 1 just above the plasmon, is looked for only where the plasmon lies under 5 eV.", "At 633 nm, by axis, ε is 1.1 + 25i across c and −9.0 + 15i along c. Depending on the polarisation, it reflects 56% across c and 64% along c, a contrast of 7 points by the unrounded values.", "The absorption of a small sphere of it in water has no strong, clear peak between 0.5 and 5 eV, but rises to 70 μm² per μm³ by 5 eV. The sphere's plasmon needs ε₁ near −3.5 and a small ε₂.", "From 3.05 eV to 6.24 eV, ε₁ is negative for one polarisation and positive for another, and that is the widest of several such stretches. But to count as hyperbolic it has to be larger in size than ε₂ in both, and no such range is 0.05 eV wide. Within that stretch it comes nearest at 3.80 eV, where ε is 1.0 + 9.3i across c and −2.7 + 9.1i along c."]}, "run_times": {"this_property": ["r²SCAN single point with independent-particle optics (6 atoms, 676 k-points, 338-point k-mesh for the optics, 100 bands, k·p interpolation between the k-points): 79 s on 4 vCPUs (Intel Xeon)."]}}